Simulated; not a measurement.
{"formula": "Zr2Fe3Al", "space_group": "P6_3/mmc", "property": "magnetic ground state among collinear orders", "method": {"name": "r²SCAN", "program": "dft", "known_error": "On metals of V to Ni other than oxides and halides in our tests, it told rightly whether a magnet has a net moment or is an antiferromagnet in 82 of 96, made strong magnets' net moments 14% too large on average, and gave moments to 13 of 22 that have no magnetic order. Its competing phases and elements may have used any of our builds. Put on one zero, their energies agreed within 0.13 meV per atom in nine of ten, but about one magnetic run in fifty ended in another state."}, "notes": ["The moments are spins alone, and a site's is that within a sphere whose radius is about 0.4 of its atom's shortest bond.", "Plain r²SCAN's moments in the antiferromagnetic metals that we tested were about right where the measured ones are large, but 1 to 2 μB too high where those are about 2 μB or less. Plain r²SCAN also gives moments, small or large, to many metals that have no magnetic order."], "caution": "Some of these results are doubtful; see the notes after them.", "structure": {"cell": {"a": 5.054, "c": 8.291}, "sites": [["Zr", "4f", "1/3", "2/3", 0.0638], ["Fe", "6h", 0.8288, 0.6576, 0.25], ["Al", "2a", 0, 0, 0]], "relaxed_in": "r²SCAN", "starting_structure": "a calculated one from the Materials Project"}, "values": {"magnetic_order": "antiferromagnetic", "kind_of_order_is_decided_in_this_method": true, "net_moment_μB_per_formula_unit": 0.0, "site_moments_μB": {"Zr": [0.65, -0.65, 0.27, -0.27], "Fe": [2.33, -2.33], "Al": [0.07, -0.07, 0.0]}, "list_of_orders": [{"order": "the ground state's order (spins opposed in none of the Fe–Fe pairs at 2.45 Å, none at 2.59 Å and half at 4.42 Å)", "energy_meV_per_magnetic_atom": -12.7}, {"order": "spins opposed in none of the Fe–Fe pairs at 2.45 Å, none at 2.59 Å and all at 4.42 Å", "energy_meV_per_magnetic_atom": -8.6}, {"order": "parallel spins on Fe with Zr opposed", "energy_meV_per_magnetic_atom": 0}, {"order": "spins opposed in none of the Fe–Fe pairs at 2.45 Å, 2/3 at 2.59 Å and 2/3 at 4.42 Å", "energy_meV_per_magnetic_atom": 109}]}, "ground_state": {"method": "r²SCAN", "program": "dft", "energy_above_hull_meV_per_atom": 0}, "notes_on_the_results": {"notes": ["By their coarse meshes of k-points, the list's energies can be several meV off.", "Learned potentials relaxed some other structures of this formula and put them higher, and DFT didn't calculate them, so one may still be lower.", "Spins are parallel out to 4.38 Å, and opposed in half of the Fe–Fe pairs at 4.41 Å and in 1/5 at 5.05 Å. The spins form (001) layers 4.1 Å apart, two up and two down.", "This is the lowest state found from 20 collinear starts. The list's distances and energies, per Fe, are from rougher runs with fewer k-points, on the structure relaxed from parallel spins. With the two compared states relaxed and with the full k-points, this state lies 14.8 meV per Fe below the state whose large Fe spins are parallel. The list leaves out further states, from +119 up.", "In its magnetic order, a distortion shifts atoms by up to 0.02 Å, which is averaged out in the structure that is given."]}}